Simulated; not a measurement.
{"formula": "MgPtGe", "space_group": "Pnma", "property": "relaxed structure and formation energy", "method": {"name": "r²SCAN", "program": "our DFT code", "known_error": "On alloys and other crystals with few anions or none in our tests, it missed measured formation enthalpies by 0.05 eV per atom and volumes by 1.5% on average. Its competing phases and elements may have used any of our builds. Put on one zero, their energies agreed within 0.13 meV per atom in nine of ten, but about one magnetic run in fifty ended in another state."}, "notes": ["A learned potential took the relaxation's first steps, and DFT finished it. No distortion of lower symmetry was looked for, except any that an order of spins or orbitals brings, so the crystal may be unstable against one.", "The values with spin–orbit coupling rest on a further run, with no atom moved. All the others leave it out. In our tests on six compounds, our DFT code and VASP differed by 0.01 eV per atom on average in the coupling's effect on the formation energy.", "The hull is built from a list of measured and predicted phases of these elements, in the same method. Most of those were relaxed by a learned potential and then loosely by DFT, which in a few left the potential's cell as it was.", "In our tests the cohesive energies of 22 transition metals missed by 0.4 eV per atom on average, and a compound carries its elements' errors in proportion.", "The states at the Fermi level are averaged over about 0.1 eV.", "The formation energy is relative to hcp Mg, fcc Pt and diamond Ge."], "structure": {"cell": {"a": 6.463, "b": 4.034, "c": 7.826}, "sites": [["Mg", "4c", 0.0306, 0.25, 0.1691], ["Pt", "4c", 0.2809, 0.25, 0.8639], ["Ge", "4c", 0.1662, 0.25, 0.5577]], "relaxed_in": "r²SCAN", "before_relaxation": {"source": "a calculated one from the Alexandria database", "space_group": "Pnma", "cell": {"a": 6.59, "b": 4.026, "c": 7.911}, "sites": [["Mg", "4c", 0.0282, 0.25, 0.1702], ["Pt", "4c", 0.2811, 0.25, 0.8663], ["Ge", "4c", 0.1658, 0.25, 0.561]]}}, "values": {"formation_energy_eV_per_atom": -0.646, "energy_above_hull_meV_per_atom": 0, "cohesive_energy_eV_per_atom": 4.4, "band_gap_eV": 0.0, "states_at_fermi_level_per_eV_per_atom": 0.29, "unenhanced_sommerfeld_coefficient_mJ_per_K2_per_mol_of_atoms": 0.68, "density_g_per_cm3": 9.51, "volume_Å3_per_atom": 17.0, "magnetic_order": "none", "formation_energy_with_spin_orbit_eV_per_atom": -0.628, "band_gap_with_spin_orbit_eV": 0.0, "states_at_fermi_level_with_spin_orbit_per_eV_per_atom": 0.3, "dimensions_of_bonding": 3, "is_polar": false, "nearest_neighbours_Å": {"Pt–Ge": 2.51, "Mg–Pt": 2.81}, "neighbours": {"Mg": "5 Pt (2 at 2.81, 2 at 2.86 and 1 at 2.88 Å), 6 Ge at 2.94 to 3.20 Å and 4 Mg (2 at 3.35 and 2 at 3.47 Å)", "Pt": "4 Ge (1 at 2.51, 2 at 2.55 and 1 at 2.56 Å) and 5 Mg (2 at 2.81, 2 at 2.86 and 1 at 2.88 Å)", "Ge": "4 Pt (1 at 2.51, 2 at 2.55 and 1 at 2.56 Å), 6 Mg at 2.94 to 3.20 Å and 2 Ge at 3.08 Å [distorted cuboctahedron]"}, "shortest_distances_of_other_pairs_Å": {"Pt–Pt": 3.69}, "lowest_mixture_of_other_formulas": [{"formula": "Mg3Pt2Ge2", "space_group": "Pbcm", "share_of_atoms": 0.538, "formation_energy_eV_per_atom": -0.648, "structure_is_by_analogy": true}, {"formula": "Mg4Pt7Ge6", "space_group": "Im-3m", "share_of_atoms": 0.436, "formation_energy_eV_per_atom": -0.669, "structure_is_by_analogy": true}, {"formula": "Ge", "share_of_atoms": 0.026}], "energy_above_that_mixture_meV_per_atom": -5}, "notes_on_the_results": {"notes": ["Another structure of this formula, one from our own calculations in space group P-62c, lies 5 meV per atom below the crystal, which counts as a tie, and its volume is about 2% smaller.", "The relaxed crystal is itself among the listed phases, one built by analogy with a form of MgNiGe.", "No lower state came from starting with parallel spins."]}, "run_times": {"relaxation_and_ground_state": ["The learned potential PET-MAD, first guess at the structure, which DFT may not use (12 atoms): 15 s on 4 vCPUs (AMD EPYC).", "Our DFT code, r²SCAN single point, 4 runs (12 atoms): from 16 s (168 k-points, light settings) to 38 s (168 k-points, spin-polarised, light settings) on 4 vCPUs (Intel Xeon), summing to 1.9 min.", "Our DFT code, r²SCAN single point (12 atoms, 450 k-points): 7 s on 16 vCPUs (AMD EPYC).", "Our DFT code, r²SCAN relaxation (12 atoms, 200 k-points, 6 steps): 17 s on 16 vCPUs (Intel Xeon).", "Our DFT code, r²SCAN single point with band energies (12 atoms, 224 k-points, bands at 204 k-points): 18 s on 16 vCPUs (Intel Xeon).", "Our DFT code, r²SCAN single point with density of states (12 atoms, 108 k-points, 864-point k-mesh for the density of states): 18 s on 16 vCPUs (Intel Xeon).", "Our DFT code, r²SCAN+SOC single point with density of states (12 atoms, 108 k-points, 864-point k-mesh for the density of states): 58 s on 16 vCPUs (Intel Xeon).", "Together these used 40 vCPU-minutes."]}}